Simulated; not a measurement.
{"formula": "Cs5AsS4Br2", "space_group": "Amm2", "property": "electric field gradients and quadrupole couplings", "method": {"name": "r²SCAN+rVV10", "program": "dft", "known_error": "In our tests on 74 crystals, 83 quadrupole couplings of various elements lay typically 10% from the measured ones, and within 25% four times in five, though small ones can be far off."}, "notes": ["The gradients are for atoms at rest. Vzz is the tensor's principal value of largest size. A coupling is the size of eQVzz/h, for the isotope's tabulated quadrupole moment Q (Stone, IAEA, INDC(NDS)-0833, 2021). A site's number counts its element's sites in the structure's order.", "The remaining notes are on the crystal's structure and ground state.", "The gap in r²SCAN+rVV10 is typically 20 to 30% too narrow, by our tests."], "caution": "Some of these results are doubtful; see the notes after them.", "values": {"sites": {"Cs1": {"Vzz_1e21_V_per_m2": -5.61, "asymmetry": 0.52, "isotope": "133Cs", "quadrupole_coupling_size_MHz": 0.465, "highest_NQR_line_MHz": 0.097}, "Cs2": {"Vzz_1e21_V_per_m2": 7.68, "asymmetry": 0.64, "isotope": "133Cs", "quadrupole_coupling_size_MHz": 0.637, "highest_NQR_line_MHz": 0.131}, "As": {"Vzz_1e21_V_per_m2": -0.62, "asymmetry": 0.93, "isotope": "75As", "quadrupole_coupling_size_MHz": 4.68, "highest_NQR_line_MHz": 2.66}, "S1": {"Vzz_1e21_V_per_m2": 22.0, "asymmetry": 0.06, "isotope": "33S", "quadrupole_coupling_size_MHz": 36.9, "highest_NQR_line_MHz": 18.4}, "S2": {"Vzz_1e21_V_per_m2": 22.0, "asymmetry": 0.04, "isotope": "33S", "quadrupole_coupling_size_MHz": 36.8, "highest_NQR_line_MHz": 18.4}, "Br": {"Vzz_1e21_V_per_m2": -3.84, "asymmetry": 0.11, "Vzz_axis": "at 42° to its shortest bond (to Cs)", "isotope": "79Br", "quadrupole_coupling_size_MHz": 28.7, "highest_NQR_line_MHz": 14.4}}}, "structure": {"cell": {"a": 10.406, "b": 11.367, "c": 8.25}, "sites": [["Cs", "2a", 0, 0, 0], ["Cs", "8f", 0.2721, 0.1859, 0.4753], ["As", "2b", 0.5, 0, 0.9475], ["S", "4c", 0.3284, 0, 0.0994], ["S", "4e", 0.5, 0.1523, 0.7882], ["Br", "4d", 0, 0.2363, 0.7284]], "relaxed_in": "r²SCAN+rVV10", "starting_structure": "a calculated one from the Alexandria database"}, "ground_state": {"method": "r²SCAN+rVV10", "program": "dft", "energy_above_hull_meV_per_atom": 86, "magnetic_order": "none"}, "notes_on_the_results": {"notes": ["Among the atoms of Br, Vzz lies along 2 different directions.", "By Löwdin's projections, Br's p orbital along the axis of Vzz holds 1.82 electrons, and the two across it 1.81 each on average. These counts move charge from anions to cations, so they compare only between sites with like neighbours, and to about 0.03 electron. In our tests an imbalance of under 0.2 electron followed the gradient poorly.", "Where the asymmetry is near 1, Vzz's sign and axis say little."]}, "run_times": {"this_property": ["r²SCAN+rVV10 single point with electric field gradients (12 atoms, 96 k-points): 50 s on 4 vCPUs (Intel Xeon).", "r²SCAN+rVV10 single point (12 atoms, 96 k-points): 79 s on 4 vCPUs (Intel Xeon).", "Together these used 8.6 vCPU-minutes."]}}